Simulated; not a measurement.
{"formula": "Lu", "space_group": "P6_3/mmc", "property": "the elastic constants, and the bulk, shear and Young's moduli", "method": {"name": "small strains, starting from the crystal as relaxed in SCAN", "program": "VASP 6.6.1", "run_in": "SCAN", "as_run": ["VASP strained the relaxed crystal, in SCAN."], "in_general": "The cell is strained slightly along each independent direction, its atoms are relaxed, and the elastic constants are read from the stresses, in the ground state's own method and magnetic order. The moduli are Hill's means for a dense polycrystal at 0 K. They say how a perfect crystal gives at first, and nothing of when it yields or breaks. Our DFT code, VASP or ABINIT gives the forces and stresses, and our own scripts fit the constants to them. Outside our DFT code they also relax the atoms, and they correct VASP's stress for its cutoff."}, "notes": ["VASP strained the relaxed crystal, in SCAN."], "caution": "Some of these results are doubtful; see the notes after them.", "values": {"bulk_modulus_in_GPa": null, "shear_modulus_in_GPa": null, "Young's_modulus_in_GPa": null}, "structure": {"cell": {"a": 3.457, "c": 5.448}, "sites": [["Lu", "2c", "1/3", "2/3", 0.25]], "relaxed_in": "SCAN", "starting_structure": "a measured one from the Crystallography Open Database"}, "notes_on_the_results": {"notes": ["Stiffness: no reliable result. A strained cell lies 1.6 meV per atom lower than it would if its stress were linear in the strain, so the stresses give no reliable elastic constants. That can happen where a strain lets an open shell's orbitals or spins settle into another state, or where the crystal is near an instability.", "A linear fit to the stresses all the same gives, in GPa, C₁₁ = 91.7, C₁₂ = 29.8, C₁₃ = 32.5, C₃₃ = 71.9, C₄₄ = 34.0 (atoms relaxed under strains of about 2%, x along a and y in the plane of a and b). Hill's mean of those gives a bulk modulus of 49.2 GPa and a shear modulus of 30.1 GPa. These numbers may be far off, and don't count as results."]}, "run_times": {"this_calculation": ["The learned potential PET-OMat, finite-difference Hessian to precondition DFT's relaxation, 5 runs (2 atoms): 1 to 8 s each on 4 vCPUs (Intel Xeon), summing to 18 s.", "VASP, SCAN relaxation in a fixed cell for the elastic constants, 3 runs (2 atoms, 8,640 k-points, spin-polarised): from 24 min (1 step) to 4.2 h (6 steps) on 32 vCPUs, summing to 5.9 h.", "VASP, SCAN relaxation in a fixed cell for the elastic constants, 2 runs (2 atoms, 8,640 k-points, spin-polarised, 1 step): 93 min to 3.2 h each on 16 vCPUs.", "Together these used 264 vCPU-hours."]}}